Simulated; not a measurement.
{"step": "cyclo[CCCH2CH2CCCH2CH]* → CCH2CH2CCCH2CHC*", "face": "Ru(0001)", "about": "Part of a network of reactions for the thermal atomic layer deposition of Ru on itself. The slab was cut from the crystal at rev-vdW-DF2's lattice (a = 2.711, c = 4.276 Å), and is 6.4 Å thick, with its lowest 50% of atoms held. In rev-vdW-DF2's tests of this slab with Cl, CO and an adatom, a finer k-mesh than the energies' moved an energy of adsorption by up to 0.01 eV (0.5%), a wider cell (where the site was the same) by 0.01 eV (0.6%), and more held layers by 0.07 eV (3.3%), where the percentages are of those energies' mean size.", "method": "Plane-wave PAW DFT in our DFT code. rev-vdW-DF2 made the structures and vibrations, from starts that learned potentials proposed, and r²SCAN+rVV10, optB88-vdW and RPBE are single points on those structures. optB88-vdW is close kin to rev-vdW-DF2, so their agreement shows little, and RPBE has no dispersion, so it binds large fragments too weakly. A star marks what is adsorbed. Each fragment is alone in its cell on a clean face, where a film that grows is crowded and rough. Energies are electronic, with no zero-point energy unless they say so. The slab is Ru64, with its lowest 32 atoms held, in a cell of 1.02 nm² by 22.5 Å, with a dipole correction. Its k-mesh is 2×2 shifted for structures and 3×3 shifted for energies, which are extrapolated from a Gaussian smearing of 0.2 eV. Each energy had a search for lower electronic states. rev-vdW-DF2's also tested for a magnet, and the other methods have spin only where it found one. Wavenumbers are with the slab held still, so by the reduced mass the stretch of a bond to one of its atoms is too low, by up to about half where that atom is much the lighter. Reactants and products are each at their lowest found, and apart, from runs that aren't among those timed here. Atoms count as bonded within 1.22 times the sum of their covalent radii plus 0.1 Å, and hollows of different stacking aren't told apart.", "search": "The learned potential PET-MAD began 18 scans and 40 guesses with the bonds half made, and refined the lowest, which it also tried at 24 other places. Another learned potential climbed from 32 copies of the lowest tops. DFT tried 2 of the lowest paths, and a lower one may exist. Moves between sites and conformers are taken to be faster than the step. One calculator jumped between all these structures, which is the likely cause of any warning on its trajectory's energy.", "known_errors": ["Against 15 barriers of small molecules on Ru, Rh, Ir and NiAl, derived from measurements (three are those of functionals that match molecular beams, one of them RPBE), the mean absolute error was 0.41 eV (46% of the mean size) in rev-vdW-DF2, 0.50 (55%) in r²SCAN+rVV10, 0.35 (39%) in optB88-vdW and 0.16 (18%) in RPBE. On average rev-vdW-DF2 put the 7 from the gas 0.56 eV (77%) too low, the 5 splittings on the surface 0.29 eV (31%) too low and the 3 recombinations 0.28 eV (22%) too high. In rev-vdW-DF2, 29 differences between them of over 0.2 eV (0.87 on average) were 58% off, and 86% had the right sign. So rev-vdW-DF2 missed our pass mark (0.2 eV and 25%, with differences under 50% off and 85% right in sign). RPBE met it. Trends between faces are barely tested. No measured case had a halogen, a precursor or a large ligand, or was on Mo or a silicide.", "A random 162 steps were searched again on PET-MAD alone, about three times as hard and from another seed. In rev-vdW-DF2 its top was over 0.1 eV lower (about 14% of a typical barrier) in 24, and that much higher in 11. Only 10 of the lower ones were converged saddles that lead to the products, and those were at most 0.5 eV lower.", "As a test of the program alone, VASP made r²SCAN+rVV10 single points on the same structures for 1099 steps of smaller fragments without spin. Its barriers differed from our DFT code's by a mean 0.004 eV (0.6% of their mean size), and by at most 0.03."], "outcome": "The top is a saddle that was converged on DFT's forces, with a negative curvature along its mode. DFT relaxations from its two sides gave the structures before and after it. Those could stop at 0.05 eV/Å, so either may be a shelf and no true minimum.", "top_above_the_reactants_eV": {"rev-vdW-DF2": 0.44, "r²SCAN+rVV10": 0.43, "optB88-vdW": 0.46, "RPBE": 0.41, "range": "0.05 eV, 11% of their mean size (0.03 eV without RPBE)"}, "reaction_energy_eV": {"rev-vdW-DF2": -0.95, "r²SCAN+rVV10": -1.05, "optB88-vdW": -0.97, "RPBE": -1.09, "range": "0.14 eV, 14% of their mean size (0.10 eV without RPBE)", "signs": "agree"}, "rates": {"about": "By transition-state theory, at kT/h over the highest in free energy of the top and the two sides, with no tunnelling, diffusion or count of equivalent paths. Where two fragments meet, a constant is per site, and is to be multiplied by both coverages. The adsorbate's atoms vibrate harmonically on a rigid slab, with imaginary modes and those under 50 cm⁻¹ raised to that, which understates the entropy of what is loosely bound.", "°C": [200, 300, 400], "forward": {"rev-vdW-DF2_zero_point_change_to_the_top_eV": -0.04, "rev-vdW-DF2_prefactor_over_the_top_at_300_°C_per_s": "4.9e+12", "log10_rate_constant_per_s": {"rev-vdW-DF2": [8.4, 9.2, 9.7], "r²SCAN+rVV10": [8.5, 9.3, 9.8], "optB88-vdW": [8.2, 9.0, 9.6], "RPBE": [8.7, 9.4, 9.9], "range": [0.5, 0.4, 0.3], "range_without_RPBE": [0.3, 0.3, 0.2]}}, "backward": {"rev-vdW-DF2_zero_point_change_to_the_top_eV": -0.03, "rev-vdW-DF2_prefactor_over_the_top_at_300_°C_per_s": "3.2e+12", "log10_rate_constant_per_s": {"rev-vdW-DF2": [-2.0, 0.6, 2.3], "r²SCAN+rVV10": [-2.9, -0.2, 1.7], "optB88-vdW": [-2.4, 0.2, 2.0], "RPBE": [-3.1, -0.4, 1.6], "range": [1.1, 1.0, 0.7], "range_without_RPBE": [0.9, 0.8, 0.6]}}}, "in_rev-vdW-DF2": {"apart": {"cyclo[CCCH2CH2CCCH2CH]*": "C to 3 Ru (×2); C to 2 Ru (×2); C to 1 Ru", "CCH2CH2CCCH2CHC*": "C to 3 Ru (×2); C to 1 Ru; C to 2 Ru (×2)"}, "along_the_path": {"before": {"eV_against_the_top_on_the_structures_mesh": -0.46, "parting_C1–C2_Å": 1.44, "bonded": "C to 3 Ru (×2); C to 2 Ru (×2); C to 1 Ru"}, "top": {"eV_against_the_top_on_the_structures_mesh": 0.0, "parting_C1–C2_Å": 1.92, "bonded": "C to 3 Ru; C to 2 Ru (×3); C to 1 Ru"}, "after": {"eV_against_the_top_on_the_structures_mesh": -1.34, "parting_C1–C2_Å": 3.02, "bonded": "C to 3 Ru (×2); C to 2 Ru (×2); C to 1 Ru"}}, "at_the_top": {"bonds_to_the_slab_Å": {"C1–Ru(s)": [1.97, 2.09, 2.12], "C2–Ru(s)": [1.96, 2.03], "C9–Ru(s)": [2.08, 2.18], "C10–Ru(s)": [2.04, 2.26], "C14–Ru(s)": [2.26]}, "own_bonds_Å": {"C1–C2": 1.92, "C2–C3": 1.51, "C3–C6": 1.56, "C6–C9": 1.53, "C9–C10": 1.4, "C10–C11": 1.52, "C1–C14": 1.43, "C11–C14": 1.52}, "bader_charge_e": -1.15, "bader_charges_e": {"C1": -0.45, "C2": -0.36, "C3": 0.05, "C6": 0.04, "C9": -0.28, "C10": -0.26, "C11": 0.05, "C14": -0.09}, "work_function_eV": {"clean": 5.3, "with_it": 4.32}, "d_band_centre_of_the_bonded_atoms_when_clean_eV": -1.46, "largest_move_of_a_slab_atom_Å": 0.19, "wavenumbers_cm-1": "363i 143 162 216 223 284 290 316 375 392 420 469 505 554 568 674 681 779 798 849 890 921 948 970 1018 1038 1097 1125 1138 1151 1214 1224 1266 1328 1351 1408 1414 1428 2863 2873 2930 2949 2962 2988 3022", "structure_Å": "C1 0.00 0.00 1.36; C2 -0.57 -1.83 1.55; C3 -1.14 -1.96 2.94; H4 -0.91 -2.95 3.35; H5 -0.69 -1.21 3.61; C6 -2.69 -1.77 2.84; H7 -3.11 -1.48 3.83; H8 -3.15 -2.74 2.58; C9 -3.06 -0.74 1.77; C10 -2.58 0.57 1.75; C11 -1.66 1.20 2.79; H12 -1.75 0.70 3.77; H13 -1.93 2.26 2.95; C14 -0.25 1.09 2.24; H15 0.57 1.51 2.83; Ru(s) -1.57 -0.71 0.18; Ru(s) -0.15 1.66 0.05; Ru(s) 1.29 -0.80 0.11; Ru(s) -0.17 -3.09 0.10; Ru(s) -4.25 -0.80 0.08; Ru(s) -2.92 1.65 0.05"}}, "run_times": ["a search for a fragment's poses with the learned potential PET-MAD (79 atoms): 350 s on 16 vCPUs (AMD EPYC).", "a search for a step's saddles with the learned potential PET-MAD (79 atoms): 805 s on 16 vCPUs (Intel Xeon).", "rev-vdW-DF2 search for a saddle and its ends in our DFT code, with the learned potential PET-MAD choosing the steps (79 atoms): 2,248 s on 16 vCPUs (Intel Xeon).", "rev-vdW-DF2 relaxation of a slab in our DFT code (64 atoms): 29 s on 16 vCPUs (AMD EPYC).", "rev-vdW-DF2 single point on a slab in our DFT code, with a search for lower electronic states, 3 runs (64 to 79 atoms): 16 to 666 s each on 16 vCPUs (AMD EPYC, Intel Xeon).", "r²SCAN+rVV10 single point on a slab in our DFT code, with a search for lower electronic states, 2 runs (64 to 79 atoms): 130 to 202 s each on 16 vCPUs (AMD EPYC, Intel Xeon).", "optB88-vdW single point on a slab in our DFT code, with a search for lower electronic states, 2 runs (64 to 79 atoms): 32 to 46 s each on 16 vCPUs (AMD EPYC).", "RPBE single point on a slab in our DFT code, with a search for lower electronic states, 2 runs (64 to 79 atoms): 24 to 73 s each on 16 vCPUs (AMD EPYC, Intel Xeon).", "searches for saddles and their ends with a learned potential, and not DFT (79 atoms): 6 s on one shared H100.", "rev-vdW-DF2 force constants of an adsorbate by finite differences in our DFT code, 3 runs (79 atoms): 487 to 719 s each on 16 vCPUs (AMD EPYC, Intel Xeon)."]}